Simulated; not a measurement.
{"formula": "Cs3Ca2PbF9", "space_group": "P-3m1", "property": "spin–orbit splittings at the band edges", "method": {"name": "r²SCAN with spin–orbit coupling", "program": "dft", "known_error": "In our tests on 11 semiconductors with no atom heavier than tellurium, r²SCAN's split-off energies were typically 5% under the measured ones (in Carrier and Wei, arXiv:cond-mat/0403409), while its gaps are usually too narrow, and its spin splittings have had only one test against measurement (Sakano et al., arXiv:1205.3005)."}, "notes": ["The bands, and so the gap, were made self-consistent with spin–orbit coupling, with no atom moved.", "The crystal has an inversion, which with time reversal keeps every level twofold, so no band's spins are split.", "The remaining notes are on the crystal's structure and ground state.", "Without spin–orbit coupling, the gap in r²SCAN of a halide of Tl or Pb is typically about 10% too narrow.", "With spin–orbit coupling a gap in r²SCAN is usually too narrow, so it needn't be nearer the real one than the gap without."], "structure": {"cell": {"a": 6.526, "c": 8.014}, "sites": [["Cs", "1a", 0, 0, 0], ["Cs", "2d", "1/3", "2/3", 0.334], ["Ca", "2d", "1/3", "2/3", 0.8445], ["Pb", "1b", 0, 0, 0.5], ["F", "3e", 0.5, 0, 0], ["F", "6i", 0.1738, 0.8262, 0.6781]], "relaxed_in": "r²SCAN", "starting_structure": "a calculated one from the Alexandria database"}, "values": {"r²SCAN_gap_without_the_coupling_eV": 5.81, "r²SCAN_gap_with_the_coupling_eV": 4.96, "valence_top_at": "H", "conduction_bottom_at": "A", "valence_spin_splitting_meV": 0, "valence_spin_splitting_coefficient_α_eV_Å": 0, "conduction_split_off_energy_eV": 1.2, "conduction_spin_splitting_meV": 0, "conduction_spin_splitting_coefficient_α_eV_Å": 0}, "ground_state": {"method": "r²SCAN", "program": "dft", "energy_above_hull_meV_per_atom": 5, "magnetic_order": "none"}, "notes_on_the_results": {"notes": ["Without the coupling, the conduction edge at A has three levels within 143 meV. With it, the second pair of levels there lies 1.14 eV higher than the first, and the third 1.27 eV higher. That fits one threefold level which the crystal field has split, with a split-off energy of 1.20 eV, though the levels' orbitals weren't examined.", "Without the coupling, the valence edge isn't a threefold level that lies clear of the other bands, so it gets no split-off energy."]}, "run_times": {"this_property": ["r²SCAN+SOC single point with band energies (15 atoms, 36 k-points, with a search for the band edges over many further k-points): 12 s on 16 vCPUs (AMD EPYC)."]}}